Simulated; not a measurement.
{"formula": "Ti2IBr2Cl", "space_group": "Pmn2_1", "property": "band gap", "method": {"name": "HSE06, without phonons or spin–orbit coupling, but for the values that name the coupling", "program": "dft", "known_error": "In our tests on 44 magnetic insulators of 3d metals, HSE06 missed the measured gap, mostly an edge of absorption, by 0.7 eV on average, and was usually too wide."}, "notes": ["HSE06's band edges were sought on its k-mesh, at points where the ground state's bands lie at or near their edges, and where its own levels pointed to a narrower gap. So a place that symmetry doesn't fix is usually taken from those bands, and is only rough.", "Excitations within a partly filled d shell can absorb light far below this gap.", "That is with the moments along c, and is only an estimate, since a magnet's band edges may be other states in the two methods.", "Coordinates of k are in the reciprocal axes of the conventional cell.", "The remaining notes are on the crystal's structure and ground state.", "r²SCAN+U+rVV10 can choose the wrong magnetic order, or give one to a crystal that really has none."], "caution": "The crystal's structure or ground state is in some doubt; see the notes after the results.", "values": {"band_gap_eV": 2.56, "gap_type": "indirect", "valence_top_at": "zone-boundary point k = (0.5, 0, 0.5)", "conduction_bottom_at": "Γ", "least_direct_gap_eV": 2.74, "least_direct_gap_at": "near k = (0.39, 0.5, 0)", "band_gap_with_spin_orbit_eV": 2.54, "sizes_of_the_largest_moments_within_atomic_spheres_μB": {"Ti": 1.56}}, "structure": {"cell": {"a": 3.944, "b": 6.734, "c": 13.041}, "sites": [["Ti", "2a", 0, -0.09, -0.0041], ["Ti", "2a", 0, 0.5778, 0.5], ["I", "2a", 0, 0.9224, 0.6335], ["Br", "2a", 0, 0.2496, 0.3796], ["Br", "2a", 0, 0.253, 0.8843], ["Cl", "2a", 0, 0.5824, 0.0982]], "relaxed_in": "r²SCAN+U+rVV10 (U = 1.4 eV on Ti)", "starting_structure": "a calculated one from the Open Quantum Materials Database"}, "ground_state": {"method": "r²SCAN+U+rVV10", "program": "dft", "energy_above_hull_meV_per_atom": 16, "band_gap_eV": 2.06, "band_gap_with_spin_orbit_eV": 2.04, "magnetic_order": "antiferromagnetic"}, "notes_on_the_results": {"notes": ["The gap with spin–orbit coupling is HSE06's, less the 0.02 eV that the coupling takes from the gap in r²SCAN+U+rVV10 on this structure.", "The remaining notes are on the crystal's structure and ground state.", "The crystal's relaxation moved far from the starting structure."]}, "run_times": {"this_property": ["HSE06 single point with band energies, 2 runs (12 atoms, 30 k-points, bands at 7 k-points, spin-polarised): 46 to 86 s each on 16 vCPUs.", "PBEsol+U single point, 2 runs (12 atoms, 8 k-points, spin-polarised): 18 to 21 s each on 4 vCPUs (Intel Xeon).", "PBEsol+U search for the lowest filling of the orbitals (12 atoms, 8 k-points, spin-polarised, light settings): 64 s on 4 vCPUs (Intel Xeon).", "Together these used 42 vCPU-minutes."]}}